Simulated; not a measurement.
{"formula": "ScPtZn", "space_group": "Cmcm", "property": "dilute substitutional solute", "of": {"solute": "S"}, "method": {"name": "r²SCAN supercell, relaxed in a fixed cell and corrected for its strain", "program": "dft", "known_error": "In pure non-magnetic metals, plain r²SCAN missed 22 measured heats of solution by 0.13 eV on average and up to 0.5, 32 changes of volume by 0.6 Å³ and up to 3.8, with transition metals' the worst, and 18 bindings with a vacancy by 0.07 eV and up to 0.2, and all three heats at saturation were 0.3 to 0.7 eV too high; no compound was checked."}, "notes": ["One atom of S took the place of one of Pt or Zn or Sc in a supercell of 48 atoms that repeats every 10.0 Å, and the atoms were relaxed in the fixed cell. Each of three unlike sites was calculated.", "The values leave out spin–orbit coupling."], "caution": "Some of these results are doubtful; see the notes after them.", "values": {"replaces": "Pt", "heat_of_solution_from_its_element_eV": -1.91, "chemical_potential_of_the_replaced_atom_for_that_heat_from_its_element_eV": -2.18, "heat_of_solution_at_saturation_eV": 1.57, "change_of_volume_Å3_per_solute_atom": 3.6}, "structure": {"cell": {"a": 4.232, "b": 9.251, "c": 5.241}, "sites": [["Sc", "4c", 0, 0.29, 0.25], ["Pt", "4c", 0, 0.599, 0.25], ["Zn", "4a", 0, 0, 0]], "relaxed_in": "r²SCAN", "starting_structure": "a calculated one from the Materials Project"}, "ground_state": {"method": "r²SCAN", "program": "dft", "energy_above_hull_meV_per_atom": 0, "magnetic_order": "none"}, "notes_on_the_results": {"notes": ["Its heat of solution on Pt is −1.91 eV, counted from orthorhombic S₈ (space group Fddd), so dissolving it gives off heat. That is for the growth of the host that favours the solute most, with a chemical potential, counted from the element at 0 K, of −2.18 eV for Pt, in equilibrium with solid ScZn₂ (structure by analogy) and solid Sc₃Pt₂Zn (structure by analogy). The heat would be −0.42 eV on Zn and 0.74 eV on Sc, in the growth that favours each. So those differences needn't be site preferences. The S prefers the site of Pt to that of Zn by 1.55 eV where the host is grown poorest in Pt, the site of Pt to that of Zn by 0.47 eV where it is poorest in Zn, and the site of Pt to that of Zn by 0.67 eV where it is poorest in Sc. At saturation the heat on Pt is 1.57 eV, with chemical potentials, counted from the elements at 0 K, of −3.04 eV for S and −1.73 eV for Pt, in equilibrium with solid Sc₅S₆ from Alexandria, solid Sc₂Zn₁₇ (structure by analogy) and solid Sc₃Zn₁₇ from the Materials Project. That heat depends on how stable solid Sc₅S₆ and solid Sc₂Zn₁₇ really are, for which only a predicted structure was used. The higher the heat at saturation, the less dissolves.", "With the S on Pt, relaxing moves the nearest atoms: 4 Zn by 0.02 Å outwards; 5 Sc by between 0.01 Å inwards and 0.21 Å outwards. The S ends 0.88 Å off the site, and as nearest neighbours has 4 Sc at 2.49 to 2.62 Å. By the cell's stress and the host's bulk modulus, each atom of S would swell the crystal by 3.6 Å³, or 21% of a mean atom's volume. This state has no moments, and no run started with one on the solute.", "On Zn the S would change the volume by +0.8 Å³, and has 2 Zn at 2.68 Å, 4 Pt at 2.77 Å and 6 Sc at 2.98 to 3.09 Å. On Sc it would change the volume by +1.6 Å³, ends 0.97 Å off the site, and has 3 Pt at 2.40 to 2.74 Å, 1 Zn at 2.48 Å and 2 Sc at 2.75 Å.", "No site between the atoms was calculated. Each cell was relaxed again after the S had been pushed 0.3 Å off its place, so that no symmetry could hold it. That lowered the cell's energy by 0.39 eV for the lone S on Sc, and the results above are for that form. A lower form may still have been missed. Zero-point motion and the entropy of vibrations are left out.", "The remaining notes are on the crystal's structure and ground state.", "Learned potentials relaxed some other structures of this formula and put them higher, and DFT didn't calculate them, so one may still be lower."]}, "run_times": {"this_property": ["Choice of a supercell: 3 s on 16 vCPUs (AMD EPYC).", "r²SCAN single point, 11 runs: from 33 s (6 atoms, 1,728 k-points) to 3.5 min (48 atoms, 6×6×6 k-mesh) on 16 vCPUs (AMD EPYC), summing to 14 min.", "r²SCAN relaxation in a fixed cell, 10 runs (48 atoms, 3×3×3 k-mesh): from 32 s (5 steps) to 1.7 min (8 steps) on 16 vCPUs (AMD EPYC), summing to 9.3 min.", "Together these used 6.2 vCPU-hours.", "Its runs, timed or not, include those on the perfect crystal, but not any shared ones behind its elements' energies and its competing phases."]}}